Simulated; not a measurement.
{"formula": "AgBiTe2", "space_group": "R-3m", "property": "shifts of the vibrations at Γ with pressure", "method": {"name": "harmonic modes at Γ, from force constants by displacements in r²SCAN+rVV10, in cells with 2% less and more volume, with the shape and atoms relaxed", "program": "The DFT code, with our own scripts for the modes and their slopes", "known_error": "In our only test on a metal, Sb, the slope was nearly twice the measured one, while in 14 insulators without moments, half of 62 measured slopes, all under 10 cm⁻¹ per GPa, were met within 0.4."}, "notes": ["A Grüneisen parameter is −d ln ν/d ln V, and a slope is that times the frequency over the bulk modulus, both at zero pressure and 0 K.", "In our tests, two codes' Grüneisen parameters differed by up to 0.15 for lines above 170 cm⁻¹, and mostly by up to 0.4 for those from 90 to 150, and none under 90 was compared. For a line near 90 cm⁻¹ that pressure softens fast, they were −5.9 and −4.4.", "In our tests on 20 non-magnetic metals in r²SCAN, 1.5 times the k-points along each axis changed the highest line's Grüneisen parameter by 3% or less in 18, and by 10 and 14% in the other two.", "The k-points can move a metal's low modes far: in our tests a denser mesh raised one by half in one metal, and made a large imaginary one real in another.", "Wavevectors q are in the reciprocal axes of the conventional cell.", "The vibrations are calculated without spin–orbit coupling, which can shift them with such heavy atoms.", "The remaining notes are on the crystal's structure and ground state.", "r²SCAN+rVV10 puts Cu's and Ag's filled d levels too high, so such a compound's gap is typically 0.6 to 1.1 eV too narrow, and can close."], "caution": "Some of these results are doubtful; see the notes after them.", "structure": {"cell": {"a": 4.382, "c": 20.952}, "sites": [["Ag", "3a", 0, 0, 0], ["Bi", "3b", 0, 0, 0.5], ["Te", "6c", 0, 0, 0.2559]], "relaxed_in": "r²SCAN+rVV10", "starting_structure": "a calculated one from the Materials Project"}, "values": {"highest_mode_slope_cm-1_per_GPa": 2.6, "highest_mode_gruneisen_parameter": 1.2, "least_gruneisen_parameter_of_modes_from_50_cm-1": 1.2, "modes": [{"frequency_cm-1": 56, "symmetry": "A2u", "allowed_in": "infrared", "gruneisen_parameter": 6.2, "slope_cm-1_per_GPa": 6.2, "kinetic_energy_and_motion": "Ag 73%, Te 26%; stretches Ag–Te"}, {"frequency_cm-1": 66, "symmetry": "Eu", "allowed_in": "infrared", "gruneisen_parameter": 4.0, "slope_cm-1_per_GPa": 4.7, "kinetic_energy_and_motion": "Bi 57%, Te 42%; stretches Bi–Te"}, {"frequency_cm-1": 72, "symmetry": "Eu", "allowed_in": "infrared", "gruneisen_parameter": 4.8, "slope_cm-1_per_GPa": 6.2, "kinetic_energy_and_motion": "Ag 81%; stretches Ag–Te"}, {"frequency_cm-1": 97, "symmetry": "Eg", "allowed_in": "Raman", "gruneisen_parameter": 1.7, "slope_cm-1_per_GPa": 3.0, "kinetic_energy_and_motion": "Te 100%"}, {"frequency_cm-1": 120, "symmetry": "A1g", "allowed_in": "Raman", "gruneisen_parameter": 1.5, "slope_cm-1_per_GPa": 3.3, "kinetic_energy_and_motion": "Te 100%"}, {"frequency_cm-1": 120, "symmetry": "A2u", "allowed_in": "infrared", "gruneisen_parameter": 1.2, "slope_cm-1_per_GPa": 2.6, "kinetic_energy_and_motion": "Bi 63%, Te 29%; stretches Bi–Te"}], "bulk_modulus_GPa": 56, "percent_change_of_axes_for_1_percent_of_volume": {"a": 0.31, "c": 0.38}}, "ground_state": {"method": "r²SCAN+rVV10", "program": "dft", "energy_above_hull_meV_per_atom": 13, "magnetic_order": "none"}, "notes_on_the_results": {"notes": ["If it's really a metal, free electrons largely hide the infrared lines.", "Its harmonic spectrum, by frozen waves, has a mode of 30i cm⁻¹ at q = (0, 0, 3/2), so the crystal may distort at 0 K, and all of this is for the undistorted structure.", "The remaining notes are on the crystal's structure and ground state.", "Learned potentials relaxed some other structures of this formula and put them higher, and DFT didn't calculate them, so one may still be lower."]}, "run_times": {"this_property": ["r²SCAN+rVV10 relaxation in a fixed cell, 3 runs (4 atoms, 2,048 k-points): from 15 s to 32 s (both of those: 2 steps) on 4 vCPUs (AMD EPYC), summing to 70 s.", "r²SCAN+rVV10 relaxation in a fixed cell, 2 runs (4 atoms, 2,048 k-points): 11 s (1 step) and 12 s (2 steps) on 16 vCPUs (AMD EPYC).", "r²SCAN+rVV10 finite-difference Γ-point phonons with their ground state, 3 runs (4 atoms, 2,048 k-points): 92 s to 2.0 min each on 16 vCPUs (AMD EPYC), summing to 5.5 min.", "Together these used 99 vCPU-minutes."]}}